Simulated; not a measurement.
{"film": "hydrogenated amorphous carbon (a-C:H) with 36% H", "guest": "Ca", "charge": "+1", "method": "Plane-wave PAW DFT in our DFT code, at Γ, in fixed periodic cells with one added atom of the guest. Many starts were proposed by a learned potential, and r²SCAN found every structure here, with a cutoff of 330 eV, coarse grids and a held total spin. Energies are single points at those structures, with a free spin and the program's search for lower electronic states, in r²SCAN, r²SCAN+rVV10 and PBEsol at 570 eV, and in HSE06 and DD-PBE0 at 510 eV. (The cutoffs are smooth, and the program's warnings quote their upper ends, 10% higher.) Another method may prefer another site, spin or path than r²SCAN's. DD-PBE0 is PBE0 with 1/ε∞ of exact exchange, here 0.27. A full shell with a wide gap was tested for a magnetic state only in r²SCAN. There is no spin–orbit coupling, and no thermal or zero-point term. A cell's highest filled and lowest empty Kohn–Sham levels are given where they lie at the guest, shifted for its images, which can put them outside the gap.", "cells": "The film is modelled by 5 periodic cells, with no surface, which were chosen from 12 for a low energy and a wide gap. Each was built from chosen groups, with no dangling bond, by Wooten, Winer and Weaire's bond switching on our own rough springs, at a chosen 1.75 g/cm³, so its chemistry is assumed, and a deposited film has more defects. The learned potential PET-MAD-S 1.6 then relaxed each, with or without a brief anneal, and kept whichever of 20 or more local disturbances lowered it, and r²SCAN+rVV10 relaxed it to zero stress. This record uses 2 of them.", "check_against_measurements": "This film and charge haven't been checked. In the method's main check, which it missed, singly charged ions' barriers in SiO₂ and As₂Se₃ were about a quarter too low. Six looser comparisons were from 56% too low to 31% too high, and four disputed or doubtful measurements were missed by factors of 2 to 9.", "known_errors": "Cells' barriers scatter by a median 21% of their mean. A missed chain leaves a barrier too high, and a missed site too low. Searched twice as hard from another seed, 11 barriers under 2.8 eV moved by a mean of 7% (37% at worst). Higher ones are usually too high: 11 moved by a mean of 12% (39% at worst), mostly downwards. The RPA, at r²SCAN's structures, differed from 113 full shells' barriers by a mean of 4%, and VASP's r²SCAN from 14 barriers by 1%. In cells four times as large, 9 barriers at charge +1 moved by a mean of 1.4%, and 3 other saddles weren't found again. Real films have rarer and deeper traps, and other defects, than a few small cells do.", "film_alone": {"atoms_in_a_cell": {"C": 96, "H": 54}, "density_g_per_cm3": 1.75, "r²SCAN_permittivity_at_Γ_as_a_median_of_three_cells": {"static": 3.82, "optical": 3.73}, "gap_at_Γ_eV": {"r²SCAN": 2.42, "r²SCAN+rVV10": 2.41, "PBEsol": 2.22, "HSE06": 3.15, "DD-PBE0": 4.03}}, "definitions": "A cell's barrier is the highest top on the lowest chain of hops found that takes the guest from its lowest site to a site at least 10 Å away, and counts from the lowest site. The search, in r²SCAN, pulled the guest from the low sites in many directions, ran elastic bands between some of them, converged the saddles that mattered, and relaxed to both sides of each. The other methods were run only at the first site and r²SCAN's one or two highest tops, so they can miss their own highest. It's that atom's own barrier, with no field and no other defect. The charge is the whole cell's, and the barrier has no correction for its images. The film's strain energy is that of its atoms as they stand, with the guest taken away, over the untouched film. Its lasting change compares the last site with the first, each emptied and relaxed. Two of the film's atoms count as bonded up to 0.33 Å over their covalent radii's sum, unless both are Si, Ge, B or P and they share two or more N, O or C neighbours. A bond is listed as broken or made only if their distance also changes by over 0.5 Å, and a metal's contacts with metals, Si or Ge aren't listed.", "this_charge's_mean_energy_over_the_stablest_at_mid-gap_eV": {"r²SCAN": 0.2, "HSE06": 0.08}, "mean_barrier_eV": {"r²SCAN": 1.83, "r²SCAN+rVV10": 1.82, "PBEsol": 1.78, "HSE06": 1.82, "DD-PBE0": 1.84}, "methods_spread_percent_of_r²SCAN's": 3, "methods_agree_on_the_cells'_order": true, "rates": {"about": "log₁₀ of the rate a second of such a move, from each method's mean barrier, with an assumed prefactor of 10¹³ a second, no field, and the film and the charge unchanged. An error of 0.2 eV is 1.5 powers of ten at 400 °C.", "100 °C": {"r²SCAN": -11.7, "r²SCAN+rVV10": -11.6, "PBEsol": -11.0, "HSE06": -11.6, "DD-PBE0": -11.9, "r²SCAN's_slowest_and_fastest_cells": [-16.7, -6.7]}, "400 °C": {"r²SCAN": -0.7, "r²SCAN+rVV10": -0.6, "PBEsol": -0.3, "HSE06": -0.6, "DD-PBE0": -0.8, "r²SCAN's_slowest_and_fastest_cells": [-3.4, 2.1]}}, "by_cell": {"cell 1": {"search": "194 pulls and 19 bands met 49 sites and 10 converged saddles, in 6,428 force calls, of which the last 3,970 gained little or nothing.", "barrier_eV": {"r²SCAN": 1.46, "r²SCAN+rVV10": 1.41, "PBEsol": 1.49, "HSE06": 1.51, "DD-PBE0": 1.53}, "r²SCAN": {"lowest_site": {"film's_bonds_changed": {"broken": {"C–H": 1}, "made": {"C–H": 1}}, "neighbours_Å": "H 2.21, H 2.37, C 2.40, C 2.43, C 2.46, C 2.49, C 2.67, C 2.67, C 2.79, C 2.80", "guest's_Bader_charge_e": 1.45, "cell's_moment_μB": 1.0, "guest's_Hirshfeld_moment_μB": 0.08, "highest_filled_level": {"over_the_film's_valence_edge_eV": 0.57, "share_on_the_guest": 0.08}, "film's_strain_energy_eV": -0.4, "atoms_within_3.6_Å_of_the_guest_xyz": "H -1.95 -0.95 -0.42; H -0.29 -0.61 -2.27; C 1.26 0.36 2.01; C 0.57 -1.24 -2.01; C 2.20 -0.15 1.09; C 0.66 1.62 1.77; C 0.99 2.43 0.51; C -0.25 2.63 -0.39; C 2.07 1.84 -0.34; C 0.02 -2.80 0.06; C -1.08 -2.47 0.82; C -2.30 -1.67 0.34; C 2.77 0.79 0.14; H -2.47 0.15 1.59; H -0.04 2.57 -1.46; H 0.89 -0.26 2.82; C 2.55 -1.42 0.62; C 0.32 -2.61 -1.44; C 1.74 -1.10 -2.68; C -2.96 -0.83 1.48; H 1.43 0.86 -3.09; C -1.37 3.31 -0.07"}, "highest_top": {"distance_from_the_lowest_site_Å": 5.2, "film's_bonds_changed_since_then": "none", "neighbours_Å": "H 2.19, H 2.23, H 2.42, H 2.61, C 2.69", "guest's_Bader_charge_e": 1.17, "cell's_moment_μB": 1.0, "guest's_Hirshfeld_moment_μB": 0.49, "highest_filled_level": {"over_the_film's_valence_edge_eV": 0.87, "share_on_the_guest": 0.36}, "film's_strain_energy_eV": -0.81, "atoms_within_3.6_Å_of_the_guest_xyz": "H -2.06 0.39 -0.64; H 1.21 -1.85 0.30; H 2.25 0.85 0.26; C -2.55 -0.49 -0.15; H 0.33 2.58 -0.27; C -2.25 -0.67 1.31; H -0.14 -1.14 2.50; C 0.78 -2.47 1.08; C -2.11 -1.81 -0.79; H -1.40 1.96 -1.69; C 2.61 1.23 -0.71; C -0.32 -2.14 2.09; C -1.83 -2.10 1.56; C -1.84 -2.69 0.19; H 3.03 -1.35 -0.31; H -2.55 1.91 1.24; C 0.92 3.13 -1.02; H 1.56 2.59 1.66; C -2.52 0.14 2.36; H -0.47 2.95 1.75"}, "hops": [{"top_eV": 0.99, "neighbours_at_the_top_Å": "H 2.13, H 2.15, H 2.17, C 2.38, C 2.47, H 2.48", "next_site_eV": 0.72, "neighbours_there_Å": "H 2.23, H 2.27, H 2.27, H 2.30, H 2.35, C 2.42, C 2.52, H 2.66", "guest_moves_Å": 2.7, "film's_largest_move_Å": 0.5}, {"top_eV": 1.46, "neighbours_at_the_top_Å": "H 2.19, H 2.23, H 2.42, H 2.61, C 2.69", "next_site_eV": 0.43, "neighbours_there_Å": "H 2.42, C 2.44, C 2.47, H 2.54, C 2.72", "guest_moves_Å": 6.8, "film's_largest_move_Å": 0.7, "lesser_sites_passed": 2}, {"top_eV": 0.61, "neighbours_at_the_top_Å": "H 2.22, C 2.41, C 2.43, H 2.54, C 2.67, C 2.70", "next_site_eV": 0.03, "neighbours_there_Å": "H 2.26, C 2.45, C 2.48, C 2.55, H 2.65, C 2.67, C 2.78", "guest_moves_Å": 2.4, "film's_largest_move_Å": 1.1}, {"top_eV": 0.24, "top_is": "a site with next to no barrier beside it", "neighbours_at_the_top_Å": "H 2.16, C 2.37, C 2.55, H 2.58, C 2.65, H 2.66", "next_site_eV": 0.24, "neighbours_there_Å": "H 2.16, C 2.37, C 2.55, H 2.58, C 2.65, H 2.66", "guest_moves_Å": 0.6, "film's_largest_move_Å": 0.3}], "film's_bonds_changed_at_the_end": "none", "lasting_change_in_the_film_eV": 0.0}}, "cell 2": {"search": "129 pulls and 6 bands met 40 sites and 9 converged saddles, in 4,724 force calls, of which the last 3,800 gained little or nothing.", "barrier_eV": {"r²SCAN": 2.2, "r²SCAN+rVV10": 2.23, "PBEsol": 2.07, "HSE06": 2.14, "DD-PBE0": 2.16}, "r²SCAN": {"lowest_site": {"film's_bonds_changed": {"broken": {"C–H": 1}, "made": {"C–H": 1}}, "neighbours_Å": "H 2.17, H 2.35, C 2.45, C 2.53, C 2.54, C 2.54, C 2.57, C 2.62, C 2.78, C 2.86, C 3.12", "guest's_Bader_charge_e": 1.46, "cell's_moment_μB": 1.0, "guest's_Hirshfeld_moment_μB": 0.04, "film's_strain_energy_eV": -0.35, "atoms_within_3.6_Å_of_the_guest_xyz": "H -1.76 -1.22 -0.31; H -0.72 2.24 0.04; C 1.40 1.45 -1.40; C 1.73 1.84 -0.02; C 1.97 0.13 -1.60; C 2.38 0.69 0.55; C 2.52 -0.30 -0.39; C 0.48 -2.32 -1.12; C 0.25 1.65 -2.21; C 0.63 -2.69 0.35; C -0.70 -2.48 1.15; C -0.60 -1.56 2.32; C -1.87 -2.19 0.19; H -1.19 1.49 2.17; H -2.80 -0.08 1.08; C 0.55 -1.04 2.79; C 1.98 -2.17 1.04; C 1.88 -1.15 2.21; C 1.64 -0.77 -2.60; C 2.51 0.34 1.99; C -0.64 -2.73 -1.79; C -0.78 3.21 -0.47; C 2.92 -1.66 -0.07; C 1.37 3.00 0.71; C 0.12 0.87 -3.37; C -0.77 2.77 -2.01; C 1.66 -2.30 -2.08; C 1.77 1.45 2.72"}, "highest_top": {"distance_from_the_lowest_site_Å": 3.7, "film's_bonds_changed_since_then": "none", "neighbours_Å": "H 2.02, H 2.19, C 2.30, H 2.34, C 2.42", "guest's_Bader_charge_e": 1.44, "cell's_moment_μB": 1.0, "guest's_Hirshfeld_moment_μB": 0.22, "highest_filled_level": {"over_the_film's_valence_edge_eV": 0.18, "share_on_the_guest": 0.18}, "film's_strain_energy_eV": 0.34, "atoms_within_3.6_Å_of_the_guest_xyz": "H -0.85 -0.80 1.66; H 0.77 -1.86 -0.85; C 0.96 2.03 -0.50; H -1.03 0.31 -2.08; C 0.90 1.41 -1.75; C -0.16 -2.42 -0.67; H 0.10 2.59 -0.14; H 1.53 -1.56 1.73; C -0.31 1.03 -2.57; C -0.55 -1.02 2.67; H -2.26 -1.44 1.21; H 0.32 -0.41 2.93; C -1.08 -2.46 -1.64; H -1.02 -1.78 -2.48; H 1.57 -1.05 -2.72; C 2.35 2.43 -0.06; C 2.19 0.99 -2.41; C -0.12 -3.45 0.39; C 3.19 0.47 -1.42; H -0.97 1.88 -2.83; C 3.32 1.27 -0.24; C 1.29 -2.55 2.16; H 2.40 1.83 1.95"}, "hops": [{"top_eV": 2.2, "neighbours_at_the_top_Å": "H 2.02, H 2.19, C 2.30, H 2.34, C 2.42", "next_site_eV": 1.8, "neighbours_there_Å": "H 2.12, H 2.14, H 2.42, H 2.43, C 2.47, H 2.58, C 2.60", "guest_moves_Å": 4.7, "film's_largest_move_Å": 0.5}, {"top_eV": 1.96, "neighbours_at_the_top_Å": "H 2.24, H 2.27, H 2.28, H 2.62", "next_site_eV": 0.42, "neighbours_there_Å": "C 2.45, C 2.46, C 2.56, C 3.06, C 3.09", "guest_moves_Å": 3.2, "film's_largest_move_Å": 0.5}, {"top_eV": 0.96, "neighbours_at_the_top_Å": "C 2.31, C 2.48, H 2.54, H 2.62", "next_site_eV": 0.12, "neighbours_there_Å": "H 2.30, C 2.49, C 2.52, C 2.60, C 2.73, C 2.78, C 3.08", "guest_moves_Å": 3.3, "film's_largest_move_Å": 0.8}, {"top_eV": 1.62, "neighbours_at_the_top_Å": "H 1.89, H 2.04, H 2.33, C 2.40, C 2.45, H 2.47, C 2.51", "next_site_eV": 0.5, "neighbours_there_Å": "H 2.01, H 2.15, C 2.32, H 2.37, C 2.46, C 2.54, C 2.56, C 2.82", "guest_moves_Å": 4.3, "film's_largest_move_Å": 0.9, "lesser_sites_passed": 1}], "film's_bonds_changed_at_the_end": "none", "lasting_change_in_the_film_eV": 0.0}}}, "doubts": ["Some of these results are doubtful; see the notes after them."], "notes_on_the_results": {"doubts": ["At the lowest site in cell 2, in r²SCAN, r²SCAN+rVV10, PBEsol, HSE06 and DD-PBE0, much of the spin lies in the film, away from the guest."]}, "run_times": ["further relaxations at one charge, in r²SCAN at the searches' cutoff, in our DFT code, 2 runs (151 atoms): 98 to 100 s each on one H100.", "a stretch of the search for hops, in r²SCAN at the searches' cutoff, in our DFT code, 2 runs (151 atoms): 786 to 1,097 s each on one H100.", "bands that could complete a lower chain, in r²SCAN at the searches' cutoff, in our DFT code (151 atoms): 81 s on one H100.", "single points in r²SCAN, with the search for lower states, in our DFT code, 8 runs (150 to 151 atoms): 118 to 534 s each on 8 vCPUs (AMD EPYC, Intel Xeon).", "single points in r²SCAN, then r²SCAN+rVV10, then PBEsol, with the search for lower states, in our DFT code, 4 runs (151 atoms): 125 to 205 s each on 8 vCPUs (AMD EPYC).", "single points in HSE06, then DD-PBE0, with the search for lower states, in our DFT code, 4 runs (151 atoms): 23 to 54 s each on one H100.", "relaxations of the film with the guest taken out, in r²SCAN at the searches' cutoff, in our DFT code, 2 runs (150 atoms): 105 to 119 s each on 4 vCPUs (AMD EPYC)."]}